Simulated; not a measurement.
{"formula": "Mg(HSO4)2", "space_group": "P2_1/c", "property": "spin–orbit splittings at the band edges", "method": {"name": "r²SCAN with spin–orbit coupling", "program": "dft", "known_error": "In our tests on 11 semiconductors with no atom heavier than tellurium, r²SCAN's split-off energies were typically 5% under the measured ones (in Carrier and Wei, arXiv:cond-mat/0403409), while its gaps are usually too narrow, and its spin splittings have had only one test against measurement (Sakano et al., arXiv:1205.3005)."}, "notes": ["The bands, and so the gap, were made self-consistent with spin–orbit coupling, with no atom moved.", "The crystal has an inversion, which with time reversal keeps every level twofold, so no band's spins are split.", "The remaining notes are on the crystal's structure and ground state.", "The gap in r²SCAN is typically 20 to 30% too narrow, by our tests."], "structure": {"cell": {"a": 4.936, "b": 8.269, "c": 8.075, "beta": 117.33}, "sites": [["Mg", "2a", 0, 0, 0], ["H", "4e", 0.4295, -0.0213, 0.6432], ["S", "4e", 0.3333, 0.1758, 0.772], ["O", "4e", 0.0848, 0.1182, 0.8048], ["O", "4e", 0.2914, 0.1551, 0.2111], ["O", "4e", 0.3217, 0.0831, 0.6004], ["O", "4e", 0.3679, 0.6502, 0.5701]], "relaxed_in": "r²SCAN", "starting_structure": "a measured one from the Crystallography Open Database"}, "values": {"r²SCAN_gap_without_the_coupling_eV": 6.72, "r²SCAN_gap_with_the_coupling_eV": 6.72, "valence_top_at": "Γ", "conduction_bottom_at": "Γ", "valence_spin_splitting_meV": 0, "valence_spin_splitting_coefficient_α_eV_Å": 0, "conduction_spin_splitting_meV": 0, "conduction_spin_splitting_coefficient_α_eV_Å": 0}, "ground_state": {"method": "r²SCAN", "program": "dft", "energy_above_hull_meV_per_atom": 0, "magnetic_order": "none"}, "notes_on_the_results": {"notes": ["Without the coupling, neither edge is a threefold level that lies clear of the other bands, so no split-off energy is given."]}, "run_times": {"this_property": ["r²SCAN+SOC single point with band energies (26 atoms, 36 k-points, with a search for the band edges over many further k-points): 16 s on 16 vCPUs (AMD EPYC)."]}}